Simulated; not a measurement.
{"title": "Diffusion of Re through RuTi, by Ru vacancies", "series": ["Guests in RuTi, on the Ru site", "Re in intermetallic compounds, on a host atom's site"], "method": "Plane-wave PAW DFT in our DFT code, in a neutral periodic cell of the ideal crystal, of fixed size, at 0 K, with no zero-point energy or spin–orbit coupling. The learned potential PET-OMat-S 1.0 proposed starting structures, and gives none of the values. r²SCAN relaxed them with quicker settings: a 2×2×2 k-mesh, a smearing of 0.2 eV, coarser grids, larger cores for a host's late metals, and plane waves that fade out around 390 eV. r²SCAN's energies are single points at those structures, on a 5×5×5 mesh (interpolated from a coarser one) with that cutoff at 450 eV and a search for lower electronic and magnetic states, and are extrapolated from a smearing of 0.1 eV to none. PBEsol, RPBE and optB86b-vdW gave single points on the coarse mesh, with spin only where r²SCAN has moments and with those structures stretched to each one's own lattice, and take r²SCAN's correction for the mesh.", "search": "The potential found 7 forms and tried 44 paths between them. r²SCAN then made 7 relaxations, screened the saddles that could matter by single points, and made 4 climbing-image elastic bands, from bent starts. No saddle's vibrations were calculated. The search allows one vacancy, within 5.6 Å of the guest, and at most one host atom on a wrong site, so it leaves out clusters of vacancies. This is diffusion through the perfect lattice, while in a real film grain boundaries are often much faster.", "definitions": "The migration barrier is the highest saddle of the lowest path found on which the guest can travel without end, over the defect's lowest form. The pair has to travel as a whole, so the vacancy must also get round the guest, or leave it and come back. A binding energy is positive where the two attract. The activation energies are the highest saddle over the lone guest on its site, with and without the cost of making the vacancy, and hold at low temperature while few guests are paired. But where a vacancy costs less than the binding energy, most guests on these sites are paired in equilibrium, so the one with equilibrium vacancies counts from the pair, and equals the migration barrier. Clusters aren't allowed for. A guest that prefers another sort of site has to pay that difference too. A removed host atom goes to a reservoir at either of two limits. Each is where the host meets that pure element (hexagonal close-packed Ru; hexagonal close-packed Ti) or, if that comes first, where the other element's vacancies cost nothing. Each method has its own limits, which are named as in r²SCAN. These are outer bounds, which ignore antisites, the host's other compounds and any that the guest would form. A relaxation volume is by how much the defect would swell a free crystal, and directions are on the conventional cell's three axes.", "known_errors": "Against measurements, the main method's activation energies with equilibrium vacancies, taken at a pure element's chemical potential or midway between the two and not at these records' narrower limits, were 51% off on average (2.25 eV, and at worst 101% too high, for Mo in MoSi₂) for 10 cases in TiC, ZrC, NbC, NiAl, MoSi₂, TiSi₂, CoSi₂ and TiN, and 9 were too high. That misses our mark for the values. The other functionals erred alike. The cell's size and the search's limits explain a part. The rest, which wasn't tested, is probably that real samples are off stoichiometry, and diffuse by clusters of defects or along boundaries. So diffusion in a real film may be many decades faster. The barrier wasn't checked apart from the other terms. In tests, a final mesh 1.6 times as dense moved 9 barriers by 0.01 eV on average (0.4% of their size, and 0.03 eV at most), and 21 vacancies' formation energies by 0.03 eV on average (1.4% of their size, and 0.13 eV at most). Cells of twice the size moved 14 barriers by 0.09 eV on average (3.0% of their size, and 0.39 eV at most), and 12 vacancies' formation energies by 0.07 eV on average (2.3% of their size, and 0.29 eV at most). VASP in our DFT code's place moved 7 barriers by 0.01 eV on average (0.3% of their size, and 0.02 eV at most), and 4 vacancies' formation energies by 0.01 eV on average (0.3% of their size, and 0.02 eV at most). The search can miss a lower path or form. Of 53 routes that a test searched again, twice as hard and with other potentials, 4 ended with a saddle or a resting form over 0.1 eV lower, and 2 with one that much higher, by up to 23% of the barrier. Binding energies are less sure in proportion. The denser mesh moved 7 of them by 0.03 eV on average (9% of their size, and 0.06 eV at most), and the larger cells moved 10 by 0.04 eV (10%, and 0.14 eV at most).", "host": {"name": "RuTi", "structure": "CsCl type", "space_group": "Pm-3m (221)", "r²SCAN lattice constants, Å": [3.066, 3.066, 3.066], "r²SCAN bulk modulus, GPa": 229, "supercell": "108 sites, at least 13.01 Å from their images", "formation energy, eV per atom": {"r²SCAN": -0.85, "PBEsol": -0.75, "RPBE": -0.74, "optB86b-vdW": -0.76}, "r²SCAN mean Bader charges, e": {"Ru": -1.45, "Ti": 1.45}, "r²SCAN chemical potentials, in eV from the pure elements'": {"Ru-rich": {"Ru": 0.0, "Ti": -1.7}, "Ti-rich": {"Ru": -1.7, "Ti": 0.0}}}, "values": {"migration barrier, eV": {"r²SCAN": 4.78, "PBEsol": 4.45, "RPBE": 4.27, "optB86b-vdW": 4.39}, "vacancy's formation energy, eV": {"against pure Ru": {"r²SCAN": 2.89, "PBEsol": 2.72, "RPBE": 2.51, "optB86b-vdW": 2.67}, "Ru-rich": {"r²SCAN": 2.89, "PBEsol": 2.72, "RPBE": 2.51, "optB86b-vdW": 2.67}, "Ti-rich": {"r²SCAN": 1.19, "PBEsol": 1.21, "RPBE": 1.03, "optB86b-vdW": 1.14}}, "activation energy with equilibrium vacancies, eV": {"Ru-rich": {"r²SCAN": 7.71, "PBEsol": 7.17, "RPBE": 6.8, "optB86b-vdW": 7.06}, "Ti-rich": {"r²SCAN": 6.01, "PBEsol": 5.66, "RPBE": 5.32, "optB86b-vdW": 5.53}}, "binding energy of the lowest pair, eV": {"r²SCAN": -0.04, "PBEsol": 0.0, "RPBE": -0.02, "optB86b-vdW": 0.0}, "activation energy at a fixed concentration of vacancies, eV": {"r²SCAN": 4.82, "PBEsol": 4.45, "RPBE": 4.29, "optB86b-vdW": 4.39}, "r²SCAN binding energy of a pair 5.31 Å apart, eV": -0.04, "the path's highest hop that moves the guest": {"in which": "the guest moves 2.62 Å and an atom of Ti moves 2.46 Å", "its top over the lowest pair, eV": {"r²SCAN": 4.78, "PBEsol": 4.45, "RPBE": 4.27, "optB86b-vdW": 4.39}}, "directions": "That barrier is for travel in all three dimensions.", "agreement": "r²SCAN, PBEsol, RPBE and optB86b-vdW put the migration barrier from 4.27 to 4.78 eV, a spread of 11% of r²SCAN's value."}, "rates": {"about": "Each is log₁₀ of a rate in s⁻¹, as ν exp(−E/kT) with that functional's energy. ν is 3.8 THz, the frequency in a sine-shaped well of the limiting hop's r²SCAN height, length and mass. That leaves out the entropy and the number of equivalent hops, which can add two or more decades, and an error of 0.1 eV is 0.75 decades at 400 °C.", "one pair's passages over the highest saddle": {"100 °C": {"r²SCAN": -52.0, "PBEsol": -47.6, "RPBE": -45.2, "optB86b-vdW": -46.8}, "400 °C": {"r²SCAN": -23.2, "PBEsol": -20.8, "RPBE": -19.4, "optB86b-vdW": -20.3}, "800 °C": {"r²SCAN": -9.9, "PBEsol": -8.3, "RPBE": -7.5, "optB86b-vdW": -8.1}}}, "the lowest form, in r²SCAN": {"form": "The guest is on a site of Ru, 0.01 Å from its centre. Empty site: Ru (5.3 Å from the guest).", "guest's nearest atoms' distances, Å": {"Ti": [2.64, 2.64, 2.64, 2.65, 2.65, 2.65, 2.66, 2.7], "Ru": [3.07, 3.07, 3.07, 3.08, 3.09, 3.09]}, "guest's Bader charge, e": -1.55, "guest's Bader volume, Å³": 21.2, "guest's moment, μB": 0.0, "relaxation volume, Å³": -2.4, "atoms around the guest (x y z from it, Å)": "Ti -1.52 1.52 -1.53; Ti 1.53 1.52 1.52; Ti -1.52 -1.53 1.52; Ti -1.52 -1.54 -1.53; Ti 1.54 1.52 -1.54; Ti 1.54 -1.54 1.53; Ti 1.54 -1.54 -1.54; Ti -1.56 1.56 1.56; Ru -3.07 0.00 0.00; Ru 0.00 0.00 3.07; Ru 0.00 3.07 0.00; Ru 0.01 -0.01 -3.08; Ru 0.01 -3.08 -0.01; Ru 3.09 -0.01 -0.01"}, "the highest saddle, in r²SCAN": {"on a hop in which": "the guest moves 2.62 Å and an atom of Ti moves 2.46 Å", "guest's nearest atoms' distances, Å": {"Ru": [2.59, 2.7, 2.7], "Ti": [2.59, 2.59, 2.62, 2.83, 3.07, 3.15, 3.15]}, "guest's Bader charge, e": -0.94, "guest's Bader volume, Å³": 22.2, "guest's moment, μB": 0.0, "relaxation volume, Å³": -0.1, "atoms around the guest (x y z from it, Å)": "Ru -0.62 -2.43 -0.62; Ti -2.22 -0.89 0.98; Ti 0.98 -0.90 -2.22; Ti 0.88 2.30 0.88; Ru 2.53 0.69 -0.64; Ru -0.64 0.69 2.53; Ti 2.00 0.16 1.99; Ti -2.09 -0.85 -2.09; Ti 0.90 2.14 -2.12; Ti -2.12 2.15 0.90; Ru -0.59 -2.35 2.44; Ru 2.44 -2.35 -0.59"}, "path": {"about": "Energies here are r²SCAN's with the quicker settings, over form A, which is the lowest with the final ones. These hops can be repeated without end, and each round advances the guest by 2.17 Å along [0 1 -1] on average.", "forms": {"A": {"energy, eV": 0.0, "form": "The guest is on a site of Ru, 0.01 Å from its centre. Empty site: Ru (5.3 Å from the guest)."}, "B": {"energy, eV": 0.01, "form": "The guest is on a site of Ru, 0.01 Å from its centre. Empty site: Ru (4.3 Å from the guest)."}, "C": {"energy, eV": 2.74, "form": "The guest is on a site of Ti, 0.11 Å from its centre. Empty or shared site: Ru (2.6 Å from the guest). An atom of Ti (2.4 Å from the guest) stands on a site of Ru."}}, "hops": [{"from": "A", "to": "B", "in which": "an atom of Ru moves 3.08 Å", "top, eV": 4.26}, {"from": "B", "to": "C", "in which": "the guest moves 2.62 Å and an atom of Ti moves 2.46 Å", "top, eV": 4.7}, {"from": "C", "to": "C", "in which": "an atom of Ti moves 2.48 Å and an atom of Ti moves 2.48 Å", "top, eV": 4.44}, {"from": "C", "to": "B", "in which": "the guest moves 2.62 Å and an atom of Ti moves 2.46 Å", "top, eV": 4.7}, {"from": "B", "to": "A", "in which": "an atom of Ru moves 3.08 Å", "top, eV": 4.26}]}, "run_times": ["r²SCAN relaxation of the perfect supercell, in our DFT code (108 atoms): 68 s on 16 vCPUs (AMD EPYC).", "r²SCAN single points at the full cutoff, on the fine mesh with a search for lower electronic states, and on the coarse mesh, in our DFT code, 2 runs (107 to 108 atoms): 961 to 1,206 s each on 16 vCPUs (AMD EPYC).", "single points in PBEsol, RPBE, optB86b-vdW, in our DFT code, 2 runs (107 to 108 atoms): 183 to 217 s each on 8 vCPUs (AMD EPYC).", "relaxations of a reference crystal or molecule in each functional, in our DFT code, 8 runs (2 atoms): 6 to 14 s each on 8 vCPUs (AMD EPYC).", "a search for forms and paths with the learned potential PET-OMat-S 1.0, which only proposes structures (107 atoms): 385 s on 8 vCPUs (Intel Xeon).", "a stretch of the search for the lowest path, which is many r²SCAN relaxations and elastic bands, in our DFT code (107 atoms): 335 s on one H100.", "r²SCAN single points at the full cutoff, on the fine mesh with a search for lower electronic states, and on the coarse mesh, in our DFT code, 5 runs (107 to 108 atoms): 30 to 51 s each on one H100.", "single points in PBEsol, RPBE, optB86b-vdW, in our DFT code, 2 runs (107 to 108 atoms): 12 to 27 s each on one H100.", "a search for single sites' forms with the learned potential PET-OMat-S 1.0, which only proposes structures, 2 runs (107 to 108 atoms): 29 to 382 s each on 4 vCPUs (AMD EPYC, Intel Xeon).", "r²SCAN relaxations of one site, in our DFT code, 2 runs (107 to 108 atoms): 60 to 318 s each on 8 vCPUs (AMD EPYC, AMD EPYC 9755)."]}